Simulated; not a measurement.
{"formula": "PdAu", "space_group": "Pmma", "property": "optical response and colour of a metal", "method": {"name": "r²SCAN", "program": "dft", "known_error": "In our tests on 21 metals, its reflectance near 633 nm missed the measured one by 4 percentage points in the median, but by 19 to 28 in copper, TiN and AuAl₂, and in an earlier test by 38 in VN."}, "notes": ["The spectrum is that of independent particles, without local fields or spin–orbit coupling. The free electrons' damping isn't calculated, but taken as 0.1 eV. The transitions between bands are smeared by 0.1 eV, and their lifetimes, which would smooth peaks and dips, are left out.", "A reflectance is a flat surface's at normal incidence, and the colour is that of its mirror reflection in daylight. They and ε are means over polarisations. The film is free-standing and has that mean ε, and the sunlight is AM1.5G. The sphere is far smaller than the wavelength, and a value for a range is a mean over photon energy.", "r²SCAN puts the filled d bands of Au too high, so any transitions from them begin too low, in a true metal by some tenths of an eV.", "The lowest plasmon is taken as the first energy at which ε₁ rises through zero with an ε₂ under 2, or under 5 if that zero is sharp. The strongest peak of energy loss can lie far higher. Over 8 eV ε₁ often grazes zero, so the plasmon can be many eV wide, and another zero could have counted. Its energy hasn't been tested against measurement."], "caution": "The crystal's structure or ground state is in some doubt; see the notes after the results.", "structure": {"cell": {"a": 4.71, "b": 2.846, "c": 4.844}, "sites": [["Pd", "2e", 0.25, 0, 0.1764], ["Au", "2f", 0.25, 0.5, 0.6795]], "relaxed_in": "r²SCAN", "starting_structure": "a calculated one from the Alexandria database"}, "values": {"unscreened_plasma_energy_of_free_electrons_eV": 5.5, "least_unscreened_plasma_energy_over_polarisations_eV": 4.98, "polarisation_of_plasmon_and_onset": "along b", "lowest_plasmon_eV": 23.01, "interband_onset_eV": null, "reflectance_percent": {"450 nm": 51, "550 nm": 55, "633 nm": 59, "650 nm": 59}, "permittivity_at_633_nm": {"ε1": -5.8, "ε2": 18}, "interband_ε2": {"0.5 eV": 33, "0.75 eV": 43, "1 eV": 38, "1.25 eV": 27, "1.5 eV": 22, "2 eV": 17, "3 eV": 12, "5 eV": 5.1}, "plasmonic_quality_−ε1/ε2_at_633_nm": 0.32, "colour_CIELAB": {"L*": 79, "a*": 2, "b*": 4, "C*": 4}, "sunlight_absorbed_by_an_opaque_piece_percent": 37, "daylight_through_a_10_nm_film_percent": 28, "width_of_hyperbolic_range_eV": 0.0, "absorption_of_a_small_sphere_in_water_um2_per_um3": {"400 to 700 nm": 19, "700 to 1350 nm": 5.2}, "mean_interband_ε2_from_800_to_2500_nm": 33}, "ground_state": {"method": "r²SCAN", "program": "dft", "energy_above_hull_meV_per_atom": 28, "magnetic_order": "none"}, "notes_on_the_results": {"notes": ["The free electrons' plasma energy is 5.50 eV (5.0 along a, 6.3 along b and 5.2 along c). The plasmon is given for light polarised along b, where the crystal conducts best. That polarisation's ε₁ first rises through zero at 6.62 eV, but with an ε₂ of 3.8 that is too damped to count as a plasmon. With such a loss a zero counts only if its width is under a fifth of its energy, and this one's width is more than that energy. The lowest zero that is sharp, or has little loss, is the plasmon at 23.01 eV.", "Up to 8 eV, the mean ε₂ of the transitions between bands has a local peak of 43 at 0.8 eV. For light polarised along b, the ε₂ of the transitions between bands is already over 1 at 0.3 eV, the lowest energy that is looked at, so no onset is given. A clear window, in which it stays under 1 just above the plasmon, is looked for only where the plasmon lies under 5 eV.", "At 633 nm, depending on the polarisation, it reflects 60% along a, 57% along b and 60% along c, a contrast of 3 points.", "The absorption of a small sphere of it in water has no strong, clear peak between 0.5 and 5 eV, but rises to 86 μm² per μm³ by 5 eV. The sphere's plasmon needs ε₁ near −3.5 and a small ε₂.", "From 6.00 eV to 6.61 eV, ε₁ is negative for one polarisation and positive for another. But to count as hyperbolic it has to be larger in size than ε₂ in both, and no such range is 0.05 eV wide. Within that stretch it comes nearest at 6.17 eV, where ε is 0.23 + 4.0i along a, −0.23 + 4.2i along b and 0.15 + 4.2i along c.", "The remaining notes are on the crystal's structure and ground state.", "The crystal lies 28 meV per atom above another structure of this formula, one from our own calculations in space group I4_1/amd."]}, "run_times": {"this_property": ["r²SCAN single point with independent-particle optics (4 atoms, 924 k-points, 462-point k-mesh for the optics, 69 bands, k·p interpolation between the k-points): 72 s on 4 vCPUs (AMD EPYC)."]}}